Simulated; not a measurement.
{"film": "amorphous In–Ga–Zn oxide (In:Ga:Zn = 1:3:6)", "defect": "one or two trapped holes", "series": "Trapped holes in amorphous In–Ga–Zn oxide (In:Ga:Zn = 1:3:6), from site to site", "method": "Plane-wave PAW DFT in our DFT code, at the one k-point (¼, ¼, ¼) and at the film's own fixed lattice. r²SCAN found the structures, with the middle of a smooth cutoff at 330 eV in the searches and then at 540 eV. HSE06, DD-PBE0 and HISS are single points at those structures, at 510 eV. DD-PBE0 has 1/ε∞ = 0.288 of exact exchange, by the film's calculated ε∞, and HISS is a double range-separated hybrid. An even number of electrons was relaxed without spin, and then tested for a lower magnetic state in r²SCAN, but not in the hybrids. \"HSE06, relaxed\" is no single point, but has each structure converged again in HSE06. At each charge DFT relaxed starting structures about the site. Where a first round of those gave a form of the wanted sort, with an even number of electrons, a learned potential proposed more. The lowest form of that sort was taken, which needn't be the lowest in the cell. Where hops were searched, it then settled, step by step, into any lower minimum that it reaches with its charge kept, either over less than 0.2 eV or, if that minimum is no hop away, by a way no higher than its lowest hop. The film wasn't annealed about it. No atom comes or goes, and charge 0 is the perfect film. At +2 two O are bonded, as a peroxide. The first starts lay within about 3.5 Å of the chosen O, and were followed wherever they relaxed to. At +1 one hole is trapped, within 4.2 Å of the chosen O, and may lie on other atoms. A single hole counts as trapped if two atoms have at least 0.45 of its spin in r²SCAN, by Hirshfeld's moments. r²SCAN tends to spread a hole, and to distort the film too little about it. It may find none where a hybrid would, and the hybrids' single points may bind one too weakly. That, or a missed form, would make the correlation energy U too low. So a hole was also relaxed in HSE06 directly, with the metals pushed back from one O near the defect, and the spin set there. It began from r²SCAN's lowest minimum, or from the form with no hole, and r²SCAN's starts may include its result. In \"HSE06, relaxed\", levels and comparisons between sites take the lower of the two forms, unless that hole went over 4.2 Å away. Where it's over 0.1 eV the lower, those comparisons leave out the other methods' values that involve this charge, as a film's means always do. They leave out those values in every method where HSE06's hole didn't stay at the defect, and r²SCAN's lies over 0.2 eV above one that spread or went elsewhere. A formation energy has the Fermi level at the same method's conduction edge and has Kumagai and Oba's correction for a charge's images. A level (q/q′) is the Fermi level at which those charges' lowest forms tie. Unless they say otherwise, levels are counted from the same method's conduction edge in the perfect cell, with its atoms at rest, so a positive one is in the band. The valence edge is that cell's highest filled level, and a level under it means that the holes would rather be in the band. Two charges' forms may lie at different places, and what is calculated from both then includes the energy of that move. The edges are from a 2×2×2 mesh through Γ. Electrons that spread over more than a quarter of the atoms are the band's, and give no value. Atoms' charges and spins, lengths and harmonic wavenumbers are r²SCAN's, the last with all but the defect's own atoms held. A free energy adds the ideal gases, those atoms' modes and an O₂'s spin states, less the chosen O's three modes for each O of the film that those atoms include or replace, and no other change in the film's vibrations or edges. To see whether the glass itself had relaxed, each of r²SCAN's forms was undone and relaxed, which can miss a gain. A form one hop away wasn't, and may include one. It's the end of a hop that was recorded, and others may end lower. In, Ga and Zn count as bonded to O, F or N within 2.65, 2.35 and 2.5 Å, and to Cl within 0.35 more. Two anions are bonded within 2.1 Å, or 2.3 with Cl. A metal's count of O leaves out an added O₂. Its bond to O is broken or made if it passes that length by 0.15 Å on both sides. Coordinates are in Å from the middle of the defect's anions, or from the O that has most of a lone hole, as are a form's distances to the chosen site and to other forms. The film's change leaves out any atom that is added or taken out, with its bonds.", "film's_making": "The film is modelled by 8 cubic, periodic and stoichiometric cells of 154 atoms, with no surface and no hydrogen of their own. A learned potential cooled each from a melt, at 10 K/ps from 1,900 to 700 K, at no pressure. r²SCAN relaxed the cells to zero pressure, though a cube keeps a shear stress of about 1 GPa, and aged them: it put a vacancy (neutral, and +2) or a proton at each O, or a hydride beside each metal atom, relaxed, undid that and relaxed again, and kept any form that was over 0.04 eV lower with no O–O or metal–metal bond. A wider search can still find lower ones. A sputtered or ALD film isn't made so, and its structure may differ.", "known_errors": "At 30 sites of ten such defects in three compositions, r²SCAN's search was repeated with up to twice the starts and other random shakes. Of their 55 forms, 51 kept their energy within 0.05 eV. The other four differed by 0.3 to 0.5 eV (20 to 35% of r²SCAN's mean gap), two each way, so a search can miss a lower form. In cells four times as large, relaxed again in r²SCAN at the lower cutoff and with no new search, 55 formation energies moved by 0.13 eV, and 39 levels by 0.12 (root mean squares; both about 9% of that gap). Those of charged added O, of two holes and of two trapped electrons moved by up to 0.5. One lone hole spread further there. At the same structures, 16 r²SCAN levels differed in VASP by 0.04 eV, and 47 formation energies by 0.08 (root mean squares; 3 and 6% of that gap). From each method's conduction edge, 27 two-electron levels of added O, and of N, F or Cl in an O's place, lay on average 0.60 eV higher in r²SCAN than in the RPA with G₀W₀'s edge, and 0.42 higher in HSE06 (20 and 14% of G₀W₀'s gap). DD-PBE0's and HISS's differed from the RPA's by 2 and 4% of it (root mean squares).", "lab_check": "No energy or level of this defect in an amorphous film was compared with a measurement, so those and their trends with composition are unchecked. We found no sound measured energy of a peroxide of In, Ga or Zn. In crystals, the enthalpies of making Li₂O₂, SrO₂ and BaO₂ from their metals' oxides and O₂ were compared with measured ones, at 298 K and with r²SCAN's harmonic modes. HSE06's were too high by 0.29 eV for each added O (a root mean square; 49% of their size), which misses our bar of 0.2 eV, DD-PBE0's by 49%, HISS's by 41% and r²SCAN's by 27%. HSE06's changes between metals were off by 17% of the measured changes, within our bar of 50%. In crystalline β-Ga₂O₃ a spin resonance is put down to a hole that traps itself on one O, though that is disputed. r²SCAN's search found none there, which is a miss. HSE06's direct relaxation was added after that, and so doesn't count, but traps one, with its level 0.14 eV (3% of the gap) over the valence edge. HSE06's gap of amorphous InGaZnO₄ is 21% under measured ones, and DD-PBE0's and HISS's are 8 to 9% over.", "cell": {"atoms": "In7 Ga21 Zn42 O84", "side_Å": 12.47, "film's_density_g/cm³": 5.44}, "site": "cell 4, site 127, an O that was chosen for having the largest share of its cell's highest filled level in r²SCAN, though its defect then led to a lower form of the cell", "that_O_in_the_perfect_film": {"its_metals_(and_how_many_O_each_has)": "Ga at 1.86 Å (4 O), Zn at 1.92 Å (4 O), In at 2.11 Å (6 O)", "Bader_charge_e": -1.29, "electron's_potential_energy_over_the_mean_at_O_eV": 0.43, "atoms_within_3.5_Å_of_it_xyz": "O 0.00 0.00 0.00; Ga -1.29 -0.61 -1.19; Zn 1.02 1.27 -1.02; In -1.09 0.16 1.80; O -2.22 -1.57 0.16; O -2.28 0.87 -1.52; O 2.54 1.56 0.32; O -0.62 -1.50 -2.64; Zn 0.89 -2.47 1.66; O -0.24 -1.47 2.77; O 0.49 1.32 2.84; O 2.24 0.34 -2.22; Zn 1.39 2.50 1.57; O 0.22 -3.26 -0.12; O -0.12 3.25 0.59; Zn 3.26 -0.18 0.77; O -2.50 1.86 1.33; O 0.22 2.57 -2.23; O 2.48 -1.25 2.08"}, "cell's_gap_eV": {"r²SCAN": 1.47, "HSE06": 2.65, "DD-PBE0": 3.72, "HISS": 3.55, "HSE06, relaxed": 2.7}, "calculated_static_permittivity_in_the_correction": 11.7, "charges": [{"charge": "+2", "starting_structures": "51, of which 7 shared their charge with a band, or had no bond to hold it", "it_is": "a peroxide ion", "bonds": ["O–O at 1.513 Å"], "its_anions": [{"atom": "O", "its_metals_(and_how_many_O_each_has)": "Zn at 2.00 Å (4 O), Ga at 2.04 Å (5 O), Zn at 2.38 Å (4 O)", "Bader_charge_e": -0.73}, {"atom": "O", "its_metals_(and_how_many_O_each_has)": "Zn at 2.00 Å (4 O), Zn at 2.19 Å (4 O), Zn at 2.27 Å (5 O)", "Bader_charge_e": -0.68}], "from_the_chosen_site_Å": 3.95, "film's_change": {"furthest_move": "Zn by 1.08 Å", "move_over_0.5_Å": "2 Zn and 3 O", "bonds_broken": "3 Zn–O", "bonds_made": "4 Zn–O"}, "atoms_within_3.5_Å_xyz": "O 0.03 0.12 0.75; O -0.03 -0.12 -0.75; Zn 0.84 1.95 0.83; Ga 0.74 -1.60 1.57; Zn -1.61 0.80 -1.56; Zn 0.45 -2.29 -1.18; Zn 1.55 0.72 -2.00; O -0.93 -2.48 0.40; O 1.20 2.51 -1.11; Zn -1.36 0.61 2.61; O 1.75 -2.48 0.33; Zn -2.67 -1.54 0.38; O 2.72 1.56 0.72; O -3.09 -0.26 -0.96; O 1.80 -0.62 2.75; O -1.67 2.71 -1.07; O 1.14 -1.60 -2.87", "its_own_atoms'_wavenumbers_cm⁻¹": [761, 486, 401, 331, 301, 227], "formation_energy_eV": {"r²SCAN": 3.68, "HSE06": 4.3, "DD-PBE0": 5.3, "HISS": 5.45, "HSE06, relaxed": 4.31}, "of_which_the_images'_correction_in_r²SCAN_eV": 0.49}, {"charge": "+1", "starting_structures": "12, of which 11 trapped their charge on other atoms", "atoms_with_at_least_0.1_of_the_hole's_spin": [{"atom": "O", "its_metals_(and_how_many_O_each_has)": "Zn at 1.91 Å (4 O), Ga at 2.06 Å (5 O), In at 2.15 Å (6 O)", "Bader_charge_e": -0.98, "spin": 0.51}, {"atom": "O", "its_metals_(and_how_many_O_each_has)": "Ga at 1.84 Å (5 O), Zn at 1.88 Å (4 O), Zn at 1.92 Å (4 O)", "Bader_charge_e": -1.09, "spin": 0.34, "from_the_first_Å": 2.35}], "from_the_chosen_site_Å": 0.45, "film's_change": {"furthest_move": "Ga by 0.53 Å", "move_over_0.5_Å": "1 Ga", "bonds_made": "1 Ga–O"}, "atoms_within_3.5_Å_xyz": "O 0.00 0.00 0.00; Zn 1.34 1.07 -0.85; Ga -1.37 -0.95 -1.21; In -0.83 0.04 1.98; O -1.87 0.82 -1.17; O -1.92 -1.74 0.43; O -0.25 -1.65 -2.48; O 2.82 1.37 0.54; O 0.59 2.43 -2.00; O 0.20 3.11 0.82; O -2.19 1.75 1.59; O 2.58 0.17 -2.00; O 0.09 -1.57 2.90; O 0.77 1.19 3.03; Zn -1.17 1.86 -2.58; Zn 1.72 2.37 1.78; O 0.58 -3.38 0.14", "formation_energy_eV": {"r²SCAN": 1.79, "HSE06": 2.3, "DD-PBE0": 2.8, "HISS": 2.88, "HSE06, relaxed": 2.29}, "of_which_the_images'_correction_in_r²SCAN_eV": 0.13, "the_hole_as_it_relaxed_in_HSE06_directly,_with_that_method's_lengths_and_spins": {"atoms_with_at_least_0.1_of_the_hole's_spin": [{"atom": "O", "its_metals_(and_how_many_O_each_has)": "Zn at 1.94 Å (4 O), Ga at 2.12 Å (5 O), In at 2.15 Å (6 O)", "spin": 0.64}, {"atom": "O", "its_metals_(and_how_many_O_each_has)": "Ga at 1.83 Å (5 O), Zn at 1.89 Å (4 O), Zn at 1.92 Å (4 O)", "spin": 0.29, "from_the_first_Å": 2.27}], "from_the_chosen_site_Å": 0.45, "from_the_other_charges'_forms_Å": {"+2": 3.5}, "film's_change": {"furthest_move": "Ga by 0.58 Å", "move_over_0.5_Å": "1 Ga", "bonds_made": "1 Ga–O"}, "formation_energy_eV": {"HSE06, relaxed": 2.29}}}], "between_the_charges'_forms_in_r²SCAN_Å": {"+2 and +1": 3.5}, "levels_from_the_conduction_edge_eV": {"(+2/0)": {"r²SCAN": -1.84, "HSE06": -2.15, "DD-PBE0": -2.65, "HISS": -2.72, "HSE06, relaxed": -2.16}, "(+2/+1)": {"r²SCAN": -1.89, "HSE06": -2.0, "DD-PBE0": -2.5, "HISS": -2.57, "HSE06, relaxed": -2.03}, "(+1/0)": {"r²SCAN": -1.79, "HSE06": -2.3, "DD-PBE0": -2.8, "HISS": -2.88, "HSE06, relaxed": -2.29}}, "those_levels_over_the_valence_edge_eV": {"(+2/0)": {"r²SCAN": -0.37, "HSE06": 0.5, "DD-PBE0": 1.08, "HISS": 0.82, "HSE06, relaxed": 0.54}, "(+2/+1)": {"r²SCAN": -0.42, "HSE06": 0.65, "DD-PBE0": 1.22, "HISS": 0.98, "HSE06, relaxed": 0.67}, "(+1/0)": {"r²SCAN": -0.32, "HSE06": 0.35, "DD-PBE0": 0.93, "HISS": 0.67, "HSE06, relaxed": 0.41}}, "correlation_energy_U,_the_second_electron's_level_less_the_first's_eV": {"r²SCAN": 0.1, "HSE06": -0.3, "DD-PBE0": -0.3, "HISS": -0.31, "HSE06, relaxed": -0.26}, "notes": ["Adding this defect and undoing it lowered the cell by 0.66 eV in r²SCAN, so the search began again from the lower cell, in which the chosen O may have moved, and all values are counted from that.", "At charge +1, r²SCAN's search also reached a form that is 0.20 eV lower, but isn't counted, as it traps its charge on other atoms.", "In r²SCAN the level (+2/0) is under the valence edge, so that charge's holes would rather be in the band.", "In r²SCAN the level (+2/+1) is under the valence edge, so that charge's holes would rather be in the band.", "In r²SCAN the level (+1/0) is under the valence edge, so that charge's holes would rather be in the band."], "note_on_the_runs": "A run of rough relaxations has up to four, with the time of all and the steps of the longest.", "run_times": ["rough r²SCAN relaxations of a search, in our DFT code, 74 runs (154 atoms): 55 to 1,414 s each on 4 vCPUs (AMD EPYC, Intel Xeon).", "relaxations with a learned potential, and not DFT, 3 runs (154 atoms): 4 to 6 s each on one shared H100.", "r²SCAN relaxation and single point, in our DFT code, 5 runs (154 atoms): 152 to 809 s each on 8 vCPUs (AMD EPYC, Intel Xeon).", "single points in HSE06, DD-PBE0, HISS, with the search for lower states, in our DFT code, 3 runs (154 atoms): 36 to 131 s each on one H100.", "HSE06 relaxation and single point, in our DFT code, 4 runs (154 atoms): 20 to 75 s each on one H100.", "r²SCAN force constants by finite differences, in our DFT code, 2 runs (154 atoms): 208 to 581 s each on 8 vCPUs (AMD EPYC, Intel Xeon).", "r²SCAN relaxation and single point, in our DFT code (154 atoms): 20 s on one H200.", "rough r²SCAN relaxations of a search, in our DFT code (154 atoms): 46 s on 8 vCPUs (AMD EPYC).", "single points in r²SCAN, HSE06, DD-PBE0, HISS, with the search for lower states, in our DFT code (154 atoms): 118 s on one H100.", "single points in HSE06, with the search for lower states, in our DFT code (154 atoms): 39 s on one H100."]}